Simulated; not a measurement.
{"formula": "Sr2CeI6", "space_group": "C2/m", "property": "relaxed structure and formation energy", "method": {"name": "r²SCAN+rVV10", "program": "our DFT code", "known_error": "On layered crystals in our tests, it missed measured formation enthalpies by 0.08 eV per atom and volumes by 1.9% on average. Its competing phases and elements may have used any of our builds. Put on one zero, their energies agreed within 0.13 meV per atom in nine of ten, but about one magnetic run in fifty ended in another state."}, "notes": ["The values with spin–orbit coupling rest on a further run, with no atom moved and the spins started along c. All the others leave it out. In our tests on six compounds, our DFT code and VASP differed by 0.01 eV per atom on average in the coupling's effect on the formation energy.", "The hull is built from a list of measured and predicted phases of these elements, in the same method. Most of those were relaxed by a learned potential and then loosely by DFT, which in a few left the potential's cell as it was.", "A label such as I1 counts that element's sites, in the structure's order.", "The formation energy is relative to fcc Sr (ferromagnetic in r²SCAN+rVV10, unlike the real metal; the moments lower that metal by about 8 meV per Sr atom), fcc Ce and solid I₂.", "Our list of phases has no other structure of this formula, so none was compared.", "r²SCAN leaves the 4f electron of trivalent Ce at the Fermi level, which can make an insulator a metal. A partly filled 4f shell has several states in r²SCAN, and a calculation can end in one that is up to 0.1 eV per atom above the lowest.", "Without a U, r²SCAN+rVV10 can turn an insulating oxide or halide with moments into a metal.", "r²SCAN+rVV10 can give a metal moments that are too large, or that the real one lacks, and can choose the wrong order.", "The moment on Ce is the spin alone, without the orbital moment, which opposes the spin and is usually larger."], "caution": "Some of these results are doubtful; see the notes after them.", "values": {"formation_energy_eV_per_atom": -1.76, "energy_above_hull_meV_per_atom": 60, "cohesive_energy_eV_per_atom": 3.64, "band_gap_eV": 0.0, "states_at_fermi_level_per_eV_per_atom": 0.43, "unenhanced_sommerfeld_coefficient_mJ_per_K2_per_mol_of_atoms": 1.0, "density_g_per_cm3": 4.51, "volume_Å3_per_atom": 44.02, "magnetic_order": "ferromagnetic", "kind_of_order_is_decided_in_this_method": false, "net_moment_μB_per_formula_unit": 2.0, "formation_energy_with_spin_orbit_eV_per_atom": -1.74, "band_gap_with_spin_orbit_eV": 0.0, "states_at_fermi_level_with_spin_orbit_per_eV_per_atom": 0.43, "dimensions_of_bonding": 2, "is_polar": false, "nearest_neighbours_Å": {"Ce–I": 3.26, "Sr–I": 3.26}, "neighbours": {"Sr": "6 I (2 at 3.26, 3 at 3.27 and 1 at 3.28 Å) [SrI₆ octahedron]", "Ce": "6 I (2 at 3.26 and 4 at 3.27 Å) [CeI₆ octahedron]", "I1": "1 Ce at 3.26 Å and 2 Sr at 3.27 Å", "I2": "3 Sr (2 at 3.26 and 1 at 3.28 Å)", "I3": "2 Ce at 3.27 Å and 1 Sr at 3.27 Å"}, "lowest_mixture_of_other_formulas": [{"formula": "SrCeI4", "space_group": "C2/c", "share_of_atoms": 0.667, "formation_energy_eV_per_atom": -1.757, "structure_is_from": "the Materials Project"}, {"formula": "SrI2", "space_group": "Pnma", "share_of_atoms": 0.333, "formation_energy_eV_per_atom": -1.944, "structure_is_from": "the Materials Project"}], "energy_above_that_mixture_meV_per_atom": 60}, "structure": {"cell": {"a": 16.454, "b": 4.568, "c": 10.711, "beta": 100.19}, "sites": [["Sr", "4i", 0.333, 0, 0.6692], ["Ce", "2a", 0, 0, 0], ["I", "4i", 0.0229, 0, 0.309], ["I", "4i", 0.3104, 0, 0.3583], ["I", "4i", 0.3561, 0, 0.9789]], "relaxed_in": "r²SCAN+rVV10", "before_relaxation": {"source": "a calculated one from the Alexandria database", "space_group": "C2/m", "cell": {"a": 17.635, "b": 4.601, "c": 11.43, "beta": 105.19}, "sites": [["Sr", "4i", 0.3329, 0, 0.6707], ["Ce", "2a", 0, 0, 0], ["I", "4i", 0.0289, 0, 0.2943], ["I", "4i", 0.3047, 0, 0.3714], ["I", "4i", 0.3635, 0, 0.969]]}}, "notes_on_the_results": {"notes": ["DFT reaches this structure both by itself and after a learned potential has taken the relaxation's first steps. No distortion of lower symmetry was looked for, except any that an order of spins or orbitals brings, so the crystal may be unstable against one.", "The states at the Fermi level are averaged over about 0.1 eV. Its bands overlap so little that this average may be what gives it most of them, so they and the Sommerfeld coefficient are only rough.", "Through its 6 I, Sr shares edges with 4 Sr and 2 Ce. Through its 6 I, Ce shares edges with 4 Sr and 2 Ce.", "The strongest bonds, judged by their lengths, form layers, and the shortest contact between those is I–I at 4.26 Å.", "The magnetic order is undecided, since the lowest states are too close to rank with confidence.", "Any gap is under 0.05 eV, as the valence and conduction bands touch or nearly do."]}, "run_times": {"relaxation_and_ground_state": ["The learned potential PET-MAD, first guess at the structure, which DFT may not use (9 atoms): 10 s on 4 vCPUs (Intel Xeon).", "Our DFT code, r²SCAN+rVV10 single point, 2 runs (9 atoms, spin-polarised): 4.7 min (30 k-points) and 14 min (25 k-points) on 4 vCPUs (Intel Xeon).", "Our DFT code, r²SCAN+rVV10 single point, 11 runs (spin-polarised, light settings): from 29 s (9 atoms, 60 k-points) to 13 min (18 atoms, 30 k-points) on 16 vCPUs (Intel Xeon), summing to 25 min.", "Our DFT code, r²SCAN+rVV10 relaxation, 7 runs (spin-polarised): from 2.4 min (9 atoms, 48 k-points, 3 steps) to 22 min (18 atoms, 144 k-points, 2 steps) on 16 vCPUs (Intel Xeon), summing to 67 min.", "Our DFT code, r²SCAN+rVV10 single point (9 atoms, 60 k-points, light settings): 16 s on 4 vCPUs (Intel Xeon).", "Our DFT code, r²SCAN+rVV10 single point, 4 runs (spin-polarised, light settings): from 41 s (18 atoms, 30 k-points) to 1.7 min (36 atoms, 32 k-points) on 16 vCPUs (Intel Xeon), summing to 3.8 min.", "Our DFT code, r²SCAN+rVV10 single point with band energies, 3 runs (9 atoms, 288 k-points, spin-polarised): from 3.4 min (bands at 23 k-points) to 4.8 min (bands at 169 k-points) on 16 vCPUs (Intel Xeon), summing to 12 min.", "Our DFT code, r²SCAN+rVV10 single point with density of states (9 atoms, 60 k-points, 480-point k-mesh for the density of states, spin-polarised): 68 s on 16 vCPUs (Intel Xeon).", "Our DFT code, r²SCAN+rVV10+SOC single point with density of states (9 atoms, 60 k-points, 480-point k-mesh for the density of states): 6.5 min on 16 vCPUs (AMD EPYC).", "Together these used 32 vCPU-hours."]}}